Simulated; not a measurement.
{"formula": "Sn3TeSe8", "space_group": "R-3m", "property": "point defect", "of": {"defect": "Sn on Se's site", "site": ["Se", "18h", 0.1618, 0.8382, 0.0815]}, "method": {"name": "r²SCAN+rVV10 supercell at one k-point, searched from several starting structures in PBEsol, corrected for its size, and set against HSE06's band edges", "program": "VASP 6.6.1, with our DFT code for the band edges and the permittivity, and pydefect 0.10.1 for the correction", "known_error": "This sort of defect wasn't checked systematically, but donors' levels deeper than 0.1 eV were 0.4 eV from measured ones on average, and anion vacancies' 0.6 eV; formation energies were 0.5 eV off for Schottky and Frenkel pairs, nearly all in halides, and a like calculation of neutral oxygen vacancies was 0.8 eV off; those tests had no host whose gap r²SCAN closes."}, "caution": "Some of these results are doubtful; see the notes after them.", "structure": {"cell": {"a": 7.705, "c": 18.905}, "sites": [["Sn", "9d", 0.5, 0, 0.5], ["Te", "3b", 0, 0, 0.5], ["Se", "6c", 0, 0, 0.2492], ["Se", "18h", 0.1618, 0.8382, 0.0815]], "relaxed_in": "r²SCAN+rVV10", "starting_structure": "a calculated one from the Alexandria database"}, "values": {"host_band_gap_eV": 0.3, "stable_charges": null, "transition_levels": [{"charges": "+3/+2", "above_valence_band_eV": null, "below_conduction_band_eV": null}, {"charges": "+2/+1", "above_valence_band_eV": null, "below_conduction_band_eV": null}, {"charges": "+1/0", "above_valence_band_eV": null, "below_conduction_band_eV": null}], "formation_energy_with_fermi_level_at_valence_band_top_eV": {"+4": 2.04, "+3": 1.41, "+2": null, "+1": 1.84, "0": null}, "formation_energy_with_fermi_level_in_mid_gap_eV": null, "growth_for_these_energies": {"favours_the_defect": "most", "chemical_potentials_from_elements_at_0_K_eV": {"Sn": -1.31, "Se": -0.01}, "in_equilibrium_with": ["the phases into which the crystal would decompose, in its place", "solid SnSe₂ from the Materials Project", "solid TeSe₂ from the Materials Project", "solid Te₂Se from our own calculations"]}, "opposite_growth": {"chemical_potentials_from_elements_at_0_K_eV": {"Sn": -1.33, "Se": 0.0}, "in_equilibrium_with": ["the phases into which the crystal would decompose, in its place", "elemental Se", "solid SnSe₂ from the Materials Project"], "adds_to_formation_energy_eV": 0.02}, "unpaired_electrons": {"+3": 1, "+2": 0, "+1": 1}}, "ground_state": {"method": "r²SCAN+rVV10", "program": "our DFT code", "energy_above_hull_meV_per_atom": 14, "magnetic_order": "none"}, "notes_on_the_results": {"notes": ["Charges from +4 to −2 were calculated, in a supercell of 48 atoms whose images lie 10.9 Å apart. There, at one mean-value k-point, away from Γ, VASP relaxed 24 defect structures with PBEsol, and then, with r²SCAN+rVV10, the best at each charge that the defect held. A relaxation stops, often at its first step in the second functional, once it is predicted to gain under 4 meV more in the first or 8 meV in the second, and that gain is counted. One that runs out of steps may have up to 50 meV left. The size correction (after Kumagai and Oba) uses a static permittivity of 7 to 35 by axis, from our DFT code's perturbation theory with r²SCAN. That functional gives this crystal next to no gap, so the permittivity is a rough one, from a coarse k-mesh that avoids the points of high symmetry. Of three sites it is on the one that is lowest at a charge of −2, by 0.44 and 0.54 eV in PBEsol. Its other charges were started only there, and on another site its levels may differ.", "Aligned by the mean electrostatic potential, HSE06's valence-band top lies 0.13 eV below r²SCAN+rVV10's, and its conduction-band bottom 0.17 eV above r²SCAN+rVV10's, whose gap is 0.01 eV with the supercell's settings. Since its bands meet or nearly do, r²SCAN+rVV10's edges needn't be the same states as HSE06's, so whatever rests on them is rough. Spin–orbit coupling is left out, and may narrow that gap by up to a few tenths of an eV. Unless it is said below, a deep level stays put while those edges move, so its depth changes by that edge's shift.", "The level (+1/0) isn't given: a further electron may well be held like the one before it, but this method can't show how deeply. It isn't known whether the defect can turn negative. At a charge of +1 the electron has a wide orbital made of the band's own states, so that electron's energy is counted from the conduction-band bottom, and moves with it from r²SCAN to HSE06.", "At a charge of +1, with one unpaired electron and 39% of the atoms' spin on four Sn and two Se, it has 5 Se at 2.64 to 2.71 Å, where Se had 2 Sn at 2.72 Å and 1 Te at 2.80 Å (of which 2 Sn are now 4.22 Å away and 1 Te is now 5.01 Å away), and lies 2.6 Å off the site. At a charge of +3, with one unpaired electron, it has 5 Se at 2.65 to 2.72 Å, where Se had 2 Sn at 2.72 Å and 1 Te at 2.80 Å (of which 2 Sn are now 4.27 Å away and 1 Te is now 4.93 Å away), and lies 2.6 Å off the site.", "At a charge of +2 it or the atoms near it can rearrange, but the best such structure that was found misses being stable by 0.02 eV where it comes nearest: it has 4 Se at 2.82 to 2.86 Å, where Se had 2 Sn at 2.72 Å and 1 Te at 2.80 Å (of which 2 Sn are now 3.65 Å away and 1 Te is now 4.05 Å away), and lies 1.5 Å off the site.", "These energies put the crystal 14 meV per atom above its competing phases of other formulas, which is within the functional's error, so it is taken as level with them, which narrows the chemical potentials' range or fixes them.", "These further numbers aren't settled. By r²SCAN+rVV10's own states, at +4, +3, +2, +1 and 0, (+1/0) lies 0.32 eV inside the conduction band. A carrier in a wide orbital is counted from its band edge there, and moves with it from r²SCAN to HSE06. The energy of so spread an electron depends on the cell. At its one k-point, the perfect crystal's lowest empty level lies 0.53 eV above the conduction-band bottom.", "The charge +2 may be stable, since it gives way only to a state with a further electron in a wide orbital, which so small a cell favours. So its energy and levels aren't settled. That charge may be the lowest in mid-gap, so the energy there isn't settled.", "These numbers aren't settled, and are only for information. The charges that came out stable are +3, +1 and 0. With the Fermi level at the valence-band top, the formation energy came out at 1.65 eV at a charge of +2 and 2.14 eV or less at 0. A bound isn't a run's energy, but that of the next charge with a weakly bound carrier added. Counted from the valence-band top, the runs put the level (+3/+1) at 0.22 eV. In mid-gap the formation energy came out at 1.87 eV.", "The size correction reaches 1.6 eV, so the energy at a charge of +4 is less sure. At a charge of +1 and +3 it has moved so far that it is really an interstitial beside a vacancy. Only the nearest neighbours are listed, so longer bonds may be left out.", "The remaining notes are on the crystal's structure and ground state.", "The crystal's relaxation began in space group C2/m with 12 atoms in the primitive cell, and ended within 0.03 Å of the higher symmetry of space group R-3m.", "The ground state's bands, in r²SCAN+rVV10, touch or overlap only slightly, and that functional can close a real gap."]}, "run_times": {"this_property": ["Our DFT code, r²SCAN single point, 2 runs (12 atoms): 13 s (3×3×3 k-mesh) and 33 s (5×5×5 k-mesh) on 4 vCPUs (Intel Xeon).", "Our DFT code, r²SCAN single point (12 atoms, 300 k-points): 24 s on 16 vCPUs (Intel Xeon).", "Our DFT code, r²SCAN single point with band energies, 3 runs (12 atoms, 5×5×5 k-mesh): from 11 s (bands at 30 k-points) to 26 s (bands at 240 k-points) on 16 vCPUs (Intel Xeon), summing to 50 s.", "Our DFT code, r²SCAN single point with band energies (12 atoms, 4×4×4 k-mesh, bands at 4 k-points): 20 s on 4 vCPUs (Intel Xeon).", "Our DFT code, HSE06 single point with band energies (12 atoms, 48 k-points, bands at 2 k-points): 3.5 min on 16 vCPUs (Intel Xeon).", "Our DFT code, r²SCAN DFPT permittivity and Born charges with their ground state (12 atoms, 3×3×3 k-mesh): 4.4 min on 16 vCPUs (Intel Xeon).", "Our DFT code, r²SCAN DFPT Γ-point phonons with their ground state (12 atoms, 3×3×3 k-mesh): 14 min on 16 vCPUs (Intel Xeon).", "pydefect, finite-size charge corrections, 26 runs: 2 to 4 s each on 4 vCPUs, summing to 69 s.", "Its runs, timed or not, include those on the perfect crystal, and any on an element, but not those behind its hull of competing phases."]}}